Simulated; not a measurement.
{"formula": "Co2MnSi", "space_group": "Fm-3m", "property": "magnetocrystalline anisotropy and orbital moments", "method": {"name": "r²SCAN with spin–orbit coupling, by second variation with a local stand-in for r²SCAN's exchange–correlation kernel in the spins' response", "program": "dft", "known_error": "We haven't tested its orbital moments against measurements."}, "notes": ["Orbital moments are means over a site's atoms, within atomic spheres, in second variation, and positive where parallel to the atom's spin.", "The finest k-mesh has 1,024 points, with 38 empty bands and a smearing of 0.1 eV.", "The remaining notes are on the crystal's structure and ground state.", "r²SCAN can give a metal moments that are too large, or that the real one lacks, and can choose the wrong order."], "structure": {"cell": {"a": 5.584}, "sites": [["Co", "8c", 0.25, 0.25, 0.25], ["Mn", "4a", 0, 0, 0], ["Si", "4b", 0.5, 0.5, 0.5]], "relaxed_in": "r²SCAN", "starting_structure": "a calculated one from the Materials Project"}, "values": {"anisotropy_constant_MJ_per_m3": null, "spin_magnetisation_T": 1.34, "orbital_moments_μB": {"spins along a": {"Co": 0.02, "Mn": 0.01}}}, "measured": ["Measured: saturation magnetisation 1.27 T (full Heusler)."], "ground_state": {"method": "r²SCAN", "program": "dft", "energy_above_hull_meV_per_atom": 0, "magnetic_order": "ferromagnetic"}, "notes_on_the_results": {"notes": ["Spin–orbit coupling is added to the collinear state by second variation. In r²SCAN the spin moments within atomic spheres are Co 1.08, Mn 3.08, Si −0.07 μB.", "The crystal and its order are cubic, so to second order in the coupling no direction is favoured. The fourth-order constant that is left isn't calculated. In a metal it is usually some hundredths of a MJ/m³, but can be much more where an atom has a large orbital moment."]}, "run_times": {"this_property": ["r²SCAN single point with force-theorem magnetic anisotropy (4 atoms, 1,024 k-points, spin-polarised): 13 s on 4 vCPUs (Intel Xeon)."]}}